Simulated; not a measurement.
{"formula": "MnFe2Pt5", "space_group": "Cmmm", "property": "magnetic ground state among collinear orders", "method": {"name": "r²SCAN", "program": "dft", "known_error": "On metals of V to Ni other than oxides and halides in our tests, it told rightly whether a magnet has a net moment or is an antiferromagnet in 82 of 96, made strong magnets' net moments 14% too large on average, and gave moments to 13 of 22 that have no magnetic order. Its competing phases and elements may have used any of our builds. Put on one zero, their energies agreed within 0.13 meV per atom in nine of ten, but about one magnetic run in fifty ended in another state."}, "notes": ["The moments are spins alone, and a site's is that within a sphere whose radius is about 0.4 of its atom's shortest bond.", "A label such as Pt1 counts that element's sites, in the structure's order.", "The values with spin–orbit coupling rest on a further run, with no atom moved and the spins started along c. All the others leave it out.", "r²SCAN puts the magnetic metals Cr, Fe and Co too low in energy beside many of their compounds, so one that has been made can seem unstable, most of all where that element is among its competing phases.", "Plain r²SCAN's moments in the antiferromagnetic metals that we tested were about right where the measured ones are large, but 1 to 2 μB too high where those are about 2 μB or less. Plain r²SCAN also gives moments, small or large, to many metals that have no magnetic order."], "caution": "Some of these results are doubtful; see the notes after them.", "structure": {"cell": {"a": 7.558, "b": 7.825, "c": 3.922}, "sites": [["Mn", "2a", 0, 0, 0], ["Fe", "4j", 0, 0.2604, 0.5], ["Pt", "2b", 0.5, 0, 0], ["Pt", "4e", 0.25, 0.25, 0], ["Pt", "4h", 0.2361, 0, 0.5]], "relaxed_in": "r²SCAN", "starting_structure": "a calculated one from the Open Quantum Materials Database"}, "values": {"magnetic_order": "antiferromagnetic", "kind_of_order_is_decided_in_this_method": true, "net_moment_μB_per_formula_unit": 0.0, "site_moments_μB": {"Mn": [3.93, -3.93], "Fe": [3.52, -3.52], "Pt1": [0.09, -0.09]}, "with_spin_orbit": {"sizes_of_spin_moments_μB": {"Mn": 3.91, "Fe": 3.51}}, "without_it_on_the_same_k_points": {"sizes_of_spin_moments_μB": {"Mn": 3.93, "Fe": 3.52}}, "list_of_orders": [{"order": "the ground state's order (spins opposed in all of the Fe–Mn pairs at 2.88 Å, none of the Fe–Fe pairs at 3.71 Å and all at 3.77 Å)", "energy_meV_per_magnetic_atom": -101}, {"order": "spins opposed in half of the Fe–Mn pairs at 2.88 Å, all of the Fe–Fe pairs at 3.71 Å and none at 3.77 Å", "energy_meV_per_magnetic_atom": -90}, {"order": "spins opposed in all of the Fe–Mn pairs at 2.88 Å, all of the Fe–Fe pairs at 3.71 Å and half at 3.77 Å", "energy_meV_per_magnetic_atom": -68}, {"order": "Fe opposed to Mn (spins opposed in all of the Fe–Mn pairs at 2.88 Å, none of the Fe–Fe pairs at 3.71 Å and none at 3.77 Å)", "energy_meV_per_magnetic_atom": -1.9}, {"order": "parallel spins", "energy_meV_per_magnetic_atom": 0}]}, "ground_state": {"method": "r²SCAN", "program": "dft", "energy_above_hull_meV_per_atom": 14}, "notes_on_the_results": {"notes": ["By their coarse meshes of k-points, the list's energies can be several meV off.", "Spins are opposed in all of the Fe–Mn pairs at 2.83 Å and in none of the Fe–Fe pairs at 3.75 Å. The spins form alternating (101) layers, 1.7 Å apart.", "This is the lowest state found from 14 collinear starts. The list's distances and energies, per Mn or Fe atom, are from rougher runs with fewer k-points, on the structure relaxed from parallel spins. With the two compared states relaxed and with the full k-points, this state lies 110 meV per Mn or Fe atom below parallel spins. The list leaves out further states, from −65 up."]}}